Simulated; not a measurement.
{"formula": "AsP", "space_group": "C2/m", "property": "relaxed structure and formation energy", "method": {"name": "r²SCAN+rVV10", "program": "dft", "known_error": "On layered crystals in our tests, it missed measured formation enthalpies by 0.08 eV per atom and volumes by 1.9% on average. Its competing phases and elements may have used any of our builds. Put on one zero, their energies agreed within 0.13 meV per atom in nine of ten, but about one magnetic run in fifty ended in another state."}, "notes": ["A learned potential took the relaxation's first steps, and DFT finished it. No distortion of lower symmetry was looked for, except any that an order of spins or orbitals brings, so the crystal may be unstable against one.", "The hull is built from a list of measured and predicted phases of these elements, in the same method. Most of those were relaxed by a learned potential and then loosely by DFT, which in a few left the potential's cell as it was.", "The formation energy is relative to grey As and black P (measured enthalpies usually start from red P or else from white P, which lies higher)."], "caution": "Some of these results are doubtful; see the notes after them.", "structure": {"cell": {"a": 10.899, "b": 3.485, "c": 4.545, "beta": 88.06}, "sites": [["As", "4i", 0.1091, 0, 0.4023], ["P", "4i", 0.4018, 0, 0.9439]], "relaxed_in": "r²SCAN+rVV10", "before_relaxation": {"source": "a calculated one from the Materials Project", "space_group": "C2/m", "cell": {"a": 11.301, "b": 3.513, "c": 4.651, "beta": 92.29}, "sites": [["As", "4i", 0.1057, 0, 0.4177], ["P", "4i", 0.4053, 0, 0.9271]]}}, "values": {"formation_energy_eV_per_atom": 0.025, "energy_above_hull_meV_per_atom": 25, "cohesive_energy_eV_per_atom": 3.28, "band_gap_eV": 0.09, "gap_is_direct": true, "least_direct_gap_eV": 0.09, "density_g_per_cm3": 4.08, "volume_Å3_per_atom": 21.57, "magnetic_order": "none", "dimensions_of_bonding": 2, "is_polar": false, "nearest_neighbours_Å": {"P–P": 2.22, "As–P": 2.35}, "neighbours": {"As": "2 P at 2.35 Å and 1 As at 2.51 Å", "P": "1 P at 2.22 Å and 2 As at 2.35 Å"}, "lowest_mixture_of_other_formulas": [{"formula": "As", "share_of_atoms": 0.5}, {"formula": "P", "share_of_atoms": 0.5}], "energy_above_that_mixture_meV_per_atom": 25}, "measured": ["Measured on AsP (alloy, Cmce): band gap 0.23 eV (FTIR absorption).", "Measured on P0.5As0.5 (alloy, Cmce): band gap 0.26 eV (absorption edge from polarised infrared reflection)."], "notes_on_the_results": {"notes": ["With a gap as narrow as this crystal's, r²SCAN+rVV10 can put the wrong valley lowest, as it does in Ge.", "The strongest bonds, judged by their lengths, form layers, and the shortest contact between those is As–As at 3.67 Å.", "An estimate puts this formula's other structure higher. It rests on a stored DFT result in the DFT code's r²SCAN, shifted by a fit to the scale of the DFT code's r²SCAN+rVV10. Only the shift depends on a structure that a learned potential relaxed.", "No moments survive from a start with parallel spins.", "The band gap is direct, at the zone-boundary point k = (1, 0, 0). Here k is in the reciprocal axes of the conventional cell.", "In r²SCAN+rVV10, a gap as narrow as this crystal's is often half the real one, or less."]}, "run_times": {"relaxation_and_ground_state": ["The learned potential PET-MAD, first guess at the structure, which DFT may not use (4 atoms): 21 s on 4 vCPUs (Intel Xeon).", "r²SCAN+rVV10 single point, 3 runs (4 atoms): from 6 s (144 k-points, spin-polarised, light settings) to 8 s (120 k-points, spin-polarised) on 4 vCPUs, summing to 20 s.", "r²SCAN+rVV10 relaxation (4 atoms, 200 k-points, 11 steps): 17 s on 4 vCPUs (AMD EPYC).", "r²SCAN+rVV10 relaxation, 2 runs (4 atoms): 9 s (432 k-points, 9 steps) and 21 s (2,560 k-points, 6 steps) on 16 vCPUs (AMD EPYC).", "r²SCAN+rVV10 single point with band energies (4 atoms, 540 k-points, bands at 684 k-points): 8 s on 16 vCPUs (AMD EPYC).", "r²SCAN+rVV10 single point with band energies (4 atoms, 540 k-points, bands at 6 k-points): 11 s on 4 vCPUs (AMD EPYC).", "Together these used 15 vCPU-minutes."]}}